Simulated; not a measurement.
{"formula": "Ti3Ir", "space_group": "Pm-3n", "property": "the elastic constants, and the bulk, shear and Young's moduli, in a hybrid", "method": {"name": "small strains in a hybrid, starting from the crystal as relaxed in B3LYP", "program": "dft", "run_in": "B3LYP", "in_general": "The crystal is strained slightly along each independent direction, in the hybrid that relaxed it and its own magnetic order. Each cell's atoms are relaxed on a coarse k-mesh, and r²SCAN's change of stress on a fine one corrects for that, except in a magnetic or correlated insulator, or where a strain nearly closes r²SCAN's gap. The moduli are Hill's means at 0 K. The DFT code relaxes the crystal and each strained cell's atoms, and gives the stresses. Our own scripts combine them and fit the constants.", "caveats": ["Those differ slightly, which adds to the error of any difference between the runs, and can by itself fail a check."]}, "caution": "Some of these results are doubtful; see the notes after them.", "structure": {"cell": {"a": 5.035}, "sites": [["Ti", "6c", 0.25, 0, 0.5], ["Ir", "2a", 0, 0, 0]], "relaxed_in": "B3LYP", "starting_structure": "a measured one from the Crystallography Open Database"}, "values": {"bulk_modulus_in_GPa": null, "shear_modulus_in_GPa": null, "Young's_modulus_in_GPa": null}, "notes_on_the_results": {"notes": ["There are no reliable elastic constants in B3LYP. A strained cell lies 1.4 meV per atom lower than it would if its stress were linear in the strain, so the stresses give no reliable elastic constants. That can happen where a strain lets an open shell's orbitals or spins settle into another state, or where the crystal is near an instability.", "A linear fit to the stresses all the same gives, in GPa, C₁₁ = 222, C₁₂ = 135, C₄₄ = 1.5 (atoms relaxed under strains of about 2%). Hill's mean of those gives a bulk modulus of 164 GPa and a shear modulus of 10.4 GPa. These numbers may be far off, and don't count as results."]}, "run_times": {"this_calculation": ["r²SCAN relaxation in a fixed cell for the elastic constants, 3 runs (8 atoms, 14×14×14 k-mesh, spin-polarised): from 22 s (1 step) to 3.6 min (4 steps) on 16 vCPUs (AMD EPYC), summing to 7.0 min.", "B3LYP relaxation in a fixed cell for the elastic constants, 3 runs (8 atoms, 54 k-points, spin-polarised): from 28 s (1 step) to 10 min (4 steps) on 16 vCPUs, summing to 12 min.", "r²SCAN single point for the elastic constants, 6 runs (8 atoms, spin-polarised): from 5 s to 27 s (both of those: 54 k-points) on 4 vCPUs (AMD EPYC), summing to 80 s.", "r²SCAN single point for the elastic constants, 3 runs (8 atoms, 14×14×14 k-mesh, spin-polarised): 32 to 90 s each on 16 vCPUs, summing to 3.1 min.", "B3LYP single point for the elastic constants, 2 runs (8 atoms, 5×5×5 k-mesh, spin-polarised): 2.8 to 3.2 min each on 16 vCPUs (Intel Xeon).", "Together these used 7.7 vCPU-hours."]}}